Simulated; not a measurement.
{"series": "Atoms on a site of Se, beside a vacancy on a site of Se in the same plane of atoms, in monolayer HfSe₂", "what_changes": "what is put in", "about": "These values are gathered from the members' own records, and the series may have further members that aren't given here. A pair of members is compared in the methods that have both. The methods disagree on it if two put it in opposite orders, each by more than any stated margin, and it's otherwise too close to tell if one is within that margin. Signs are counted likewise. A percentage is null where the mean size is within the margin. Agreement between methods doesn't show that they're right.", "quantities": [{"quantity": "the neutral defect's formation energy, with every element from its own phase, in eV", "methods_and_checks": ["Plane-wave DFT, of single defects or pairs in free-standing monolayers, in cells of 72 to 252 sites at Γ, with no spin–orbit coupling. Each charge's lowest shape and spin was searched for, and charged cells are corrected to a lone defect. HSE06, r²SCAN+rVV10 and rev-vdW-DF2 are relaxed on their own lattices. The screened hybrid, whose exact exchange follows the sheet's screening, is a single point on HSE06's structure. X_Y is X on a site of Y, v a vacancy, ad an adatom and i an interstitial. The levels missed their lab check, by about 15% of the gap against 12 that were measured on substrates, and ordered those no better than chance. HSE06's type of doping was right in 24 of 26 cases. No formation energy was checked against a measurement."], "members": [{"member": "v_Se–v_Se", "note": "A carrier spreads over the cell, so this value depends on the cell's size. In r²SCAN+rVV10 it moves by +0.51 eV from Γ to the zone's boundary. At the charge 0, r²SCAN+rVV10 has another shape or spin than HSE06, and rev-vdW-DF2 starts from that.", "HSE06": 7.31, "r²SCAN+rVV10": 7.1, "rev-vdW-DF2": 5.7}, {"member": "Hf_Se–v_Se", "note": "The defect overlaps its images, so this value depends on the cell's size. In r²SCAN+rVV10 it moves by +0.44 eV from Γ to the zone's boundary. In rev-vdW-DF2 a carrier spreads over the cell, unlike in HSE06.", "HSE06": 8.52, "r²SCAN+rVV10": 8.4, "rev-vdW-DF2": 6.97}], "agreement": {"margin": 0.1, "all methods": {"on_each_member's_sign": {"agree": 2, "disagree": 0}, "on_each_pair's_order": {"agree": 1, "disagree": 0}}, "r²SCAN+rVV10 against HSE06": {"on_each_member's_sign": {"agree": 2, "disagree": 0}, "on_each_pair's_order": {"agree": 1, "disagree": 0}, "mean_difference": -0.165, "mean_absolute_difference_as_percent_of_the_mean_size": 2.1, "mean_absolute_difference_in_changes_between_members_as_percent_of_their_mean_size": 7.4}, "rev-vdW-DF2 against HSE06": {"on_each_member's_sign": {"agree": 2, "disagree": 0}, "on_each_pair's_order": {"agree": 1, "disagree": 0}, "mean_difference": -1.58, "mean_absolute_difference_as_percent_of_the_mean_size": 20.0, "mean_absolute_difference_in_changes_between_members_as_percent_of_their_mean_size": 5.0}}}, {"quantity": "the (+1/0) level, in eV above the middle of each method's own gap", "methods_and_checks": ["Plane-wave DFT, of single defects or pairs in free-standing monolayers, in cells of 72 to 252 sites at Γ, with no spin–orbit coupling. Each charge's lowest shape and spin was searched for, and charged cells are corrected to a lone defect. HSE06, r²SCAN+rVV10 and rev-vdW-DF2 are relaxed on their own lattices. The screened hybrid, whose exact exchange follows the sheet's screening, is a single point on HSE06's structure. X_Y is X on a site of Y, v a vacancy, ad an adatom and i an interstitial. The levels missed their lab check, by about 15% of the gap against 12 that were measured on substrates, and ordered those no better than chance. HSE06's type of doping was right in 24 of 26 cases. No formation energy was checked against a measurement."], "members": [{"member": "v_Se–v_Se", "note": "HSE06's gap is 1.36 eV. A carrier spreads over the cell, so this is a shallow, band-like level whose depth is mostly set by the cell's size, above all in the screened hybrid. In r²SCAN+rVV10 it moves by +0.06 eV from Γ to the zone's boundary. At the charge +1, r²SCAN+rVV10 has another shape or spin than HSE06, and rev-vdW-DF2 starts from that. At the charge 0, r²SCAN+rVV10 has another shape or spin than HSE06, and rev-vdW-DF2 starts from that.", "HSE06": 0.46, "screened hybrid": 0.47, "r²SCAN+rVV10": 0.28, "rev-vdW-DF2": 0.09}, {"member": "Hf_Se–v_Se", "note": "HSE06's gap is 1.36 eV. At the charge +1, r²SCAN+rVV10 has another shape or spin than HSE06, and rev-vdW-DF2 starts from that.", "HSE06": 0.43, "screened hybrid": 0.49, "r²SCAN+rVV10": 0.3}], "agreement": {"margin": 0.1, "all methods": {"on_each_member's_sign": {"agree": 1, "disagree": 0, "too_close_to_tell": 1}, "on_each_pair's_order": {"agree": 0, "disagree": 0, "too_close_to_tell": 1}}, "screened hybrid against HSE06": {"on_each_member's_sign": {"agree": 2, "disagree": 0}, "on_each_pair's_order": {"agree": 0, "disagree": 0, "too_close_to_tell": 1}, "mean_difference": 0.035, "mean_absolute_difference_as_percent_of_the_mean_size": 7.9, "mean_absolute_difference_in_changes_between_members_as_percent_of_their_mean_size": null}, "r²SCAN+rVV10 against HSE06": {"on_each_member's_sign": {"agree": 2, "disagree": 0}, "on_each_pair's_order": {"agree": 0, "disagree": 0, "too_close_to_tell": 1}, "mean_difference": -0.155, "mean_absolute_difference_as_percent_of_the_mean_size": 34.8, "mean_absolute_difference_in_changes_between_members_as_percent_of_their_mean_size": null}}}]}